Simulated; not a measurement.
{"formula": "Ca12Al14O33", "space_group": "I-4", "property": "relaxed structure and formation energy", "method": {"name": "r²SCAN", "program": "dft", "known_error": "On oxides and halides in our tests, it missed measured formation enthalpies by 0.07 eV per atom and volumes by 1% on average. Its competing phases and elements may have used any of our builds. Put on one zero, their energies agreed within 0.13 meV per atom in nine of ten, but about one magnetic run in fifty ended in another state."}, "notes": ["A learned potential took the relaxation's first steps, and DFT finished it. No distortion of lower symmetry was looked for, except any that an order of spins or orbitals brings, so the crystal may be unstable against one.", "The hull is built from a list of measured and predicted phases of these elements, in the same method. Most of those were relaxed by a learned potential and then loosely by DFT, which in a few left the potential's cell as it was.", "A label such as Ca1 counts that element's sites, in the structure's order.", "The formation energy is relative to fcc Ca, fcc Al and O₂ molecules.", "The relaxed crystal is itself among the listed phases, one from the Materials Project.", "The gap in r²SCAN is typically 20 to 30% too narrow, by our tests."], "values": {"formation_energy_eV_per_atom": -3.296, "energy_above_hull_meV_per_atom": 17, "cohesive_energy_eV_per_atom": 6.16, "band_gap_eV": 2.26, "gap_is_direct": true, "least_direct_gap_eV": 2.26, "density_g_per_cm3": 2.69, "volume_Å3_per_atom": 14.53, "magnetic_order": "none", "dimensions_of_bonding": 3, "is_polar": false, "nearest_neighbours_Å": {"Al–O": 1.72, "Ca–O": 2.13}, "neighbours": {"Ca1": "5 O (1 at 2.13, 2 at 2.40 and 2 at 2.48 Å) [distorted CaO₅ square pyramid; 2 more O at 3.23 Å]", "Ca2, Ca3 and Ca4": "6 O at 2.31 to 2.55 Å [distorted CaO₆ trigonal prism]", "Al1, Al2, Al3, Al4 and Al5": "4 O at 1.72 to 1.78 Å [AlO₄ tetrahedron, angles 98 to 121°]", "O1": "2 Ca at 2.13 Å (180° apart)", "O2, O3, O4, O8 and O9": "2 Al at 1.74 to 1.78 Å (135 to 138° apart) and 2 Ca at 2.35 to 2.55 Å", "O5": "2 Al at 1.74 and 1.75 Å (138° apart) and 1 Ca at 2.31 Å", "O6 and O7": "1 Al at 1.72 to 1.74 Å and 3 Ca at 2.34 to 2.48 Å"}, "shortest_distances_of_other_pairs_Å": {"Ca–Al": 3.1, "Al–Al": 3.25, "Ca–Ca": 3.43}, "lowest_mixture_of_other_formulas": [{"formula": "Ca5Al6O14", "space_group": "Cmc2_1", "share_of_atoms": 0.848, "formation_energy_eV_per_atom": -3.314, "structure_is_from": "the Materials Project"}, {"formula": "Ca2Al2O5", "space_group": "Ima2", "share_of_atoms": 0.152, "formation_energy_eV_per_atom": -3.308, "structure_is_from": "the Materials Project"}], "energy_above_that_mixture_meV_per_atom": 17}, "measured": ["Measured on Ca12Al14O33 (I-43d): band gap 6.5 eV (undoped insulator, to cage conduction band).", "Measured on Ca12Al14O33 (C12A7, I-43d): band gap 7.0 eV.", "Measured on Ca12Al14O33 (cubic, I-43d): density 2.69 g/cm³ (may contain some hydroxyl).", "Measured on Ca12Al14O33 (I-43d): density 2.69 g/cm³.", "Measured on Ca12Al14O33 (mayenite, I-43d): density 2.68 g/cm³ (calculated from X-ray cell).", "Measured on Ca12Al14O33 (I-43d): formation enthalpy -19374 kJ/mol, or -3.4034 eV/atom (298 K).", "Measured on Ca12Al14O33 (I-43d): formation enthalpy -19374 kJ/mol (298 K).", "Measured on Ca12Al14O33 (mayenite, I-43d): formation enthalpy -19431 kJ/mol, or -3.4133 eV/atom (298 K).", "Measured on Ca12Al14O33 (C12A7 cage structure, I-43d): optical gap 5.0 eV (approximate value)."], "structure": {"cell": {"a": 12.002, "c": 11.903}, "sites": [["Ca", "4e", 0, 0, 0.3213], ["Ca", "4f", 0, 0.5, 0.5144], ["Ca", "8g", 0.1113, 0.2468, 0.1227], ["Ca", "8g", 0.1352, 0.7543, 0.6232], ["Al", "2a", 0, 0, 0], ["Al", "2c", 0, 0.5, 0.25], ["Al", "8g", 0.0165, 0.7692, 0.8567], ["Al", "8g", 0.0181, 0.7304, 0.3925], ["Al", "8g", 0.1259, 0.2504, 0.6256], ["O", "2b", 0, 0, 0.5], ["O", "8g", 0.0353, 0.192, 0.7232], ["O", "8g", 0.0373, 0.308, 0.5249], ["O", "8g", 0.058, 0.5972, 0.3411], ["O", "8g", 0.0594, 0.8932, 0.9207], ["O", "8g", 0.0675, 0.3181, 0.9364], ["O", "8g", 0.0691, 0.1938, 0.3068], ["O", "8g", 0.1473, 0.7114, 0.816], ["O", "8g", 0.1534, 0.7797, 0.4273]], "relaxed_in": "r²SCAN", "before_relaxation": {"source": "a calculated one from the Alexandria database", "space_group": "I-4", "cell": {"a": 12.117, "c": 12.015}, "sites": [["Ca", "4e", 0, 0, 0.3227], ["Ca", "4f", 0, 0.5, 0.5141], ["Ca", "8g", 0.1116, 0.2468, 0.1232], ["Ca", "8g", 0.1354, 0.7535, 0.6234], ["Al", "2a", 0, 0, 0], ["Al", "2c", 0, 0.5, 0.25], ["Al", "8g", 0.0167, 0.7694, 0.857], ["Al", "8g", 0.0179, 0.7304, 0.3927], ["Al", "8g", 0.1258, 0.2504, 0.6257], ["O", "2b", 0, 0, 0.5], ["O", "8g", 0.0352, 0.1921, 0.7234], ["O", "8g", 0.037, 0.3082, 0.5253], ["O", "8g", 0.0578, 0.5972, 0.3412], ["O", "8g", 0.0599, 0.8933, 0.9209], ["O", "8g", 0.0672, 0.3179, 0.9366], ["O", "8g", 0.0697, 0.1941, 0.3074], ["O", "8g", 0.1475, 0.7116, 0.8161], ["O", "8g", 0.1533, 0.7797, 0.4272]]}}, "notes_on_the_results": {"notes": ["Through its 5 O, Ca1 shares edges with 2 Ca, and corners with 3 Ca (Ca–O–Ca 113 to 180°) and 6 Al. Through their 6 O, Ca2 and Ca4 each share edges with 4 Ca and 3 Al, and corners with 4 Al. Through its 6 O, Ca3 shares edges with 3 Ca and 3 Al, and corners with 1 Ca (Ca–O–Ca 113°) and 4 Al. Through its 4 O, each Al shares edges with 0 to 3 Ca, and corners with 3 to 4 Ca and 3 to 4 Al (Al–O–Al 135 to 138°).", "No other structure of this formula was found to lie lower.", "No moments survive from a start with parallel spins.", "The band gap is direct, at Γ."]}, "run_times": {"relaxation_and_ground_state": ["The learned potential PET-MAD, first guess at the structure, which DFT may not use (59 atoms): 22 s on 4 vCPUs (AMD EPYC).", "r²SCAN single point, 2 runs (59 atoms): 23 s (16 k-points, spin-polarised) and 24 s (45 k-points) on 16 vCPUs (AMD EPYC).", "r²SCAN relaxation (59 atoms, 16 k-points, 5 steps): 20 s on 16 vCPUs (AMD EPYC).", "r²SCAN single point with band energies, 2 runs (59 atoms, 16 k-points): 14 s (bands at 3 k-points) and 29 s (bands at 14 k-points) on 16 vCPUs (AMD EPYC).", "Together these used 31 vCPU-minutes."]}}